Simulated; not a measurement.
{"formula": "TiOBr", "space_group": "Pmmn", "property": "relaxed structure and ground state", "method": {"name": "BLYP", "program": "dft", "in_general": "The crystal is relaxed with density functional theory in a plane-wave PAW code, using BLYP, a GGA functional, with spin. DFT starts from a learned potential's guess (PET-MAD or PET-OMat) where that lies near the starting structure, and from the starting structure too where the guess goes far. A few collinear magnetic orders are tried wherever a moment survives, and the relaxation keeps the starting symmetry unless such an order lowers it. All this is at 0 K, for perfectly ordered crystals, without zero-point energy, spin–orbit coupling, a Hubbard U or long-range dispersion forces.", "caveats": ["The ground state's runs didn't search the filling of the open d or f shell, so a state of lower energy, perhaps with a gap, may have been missed."]}, "caution": "Some of these results are doubtful; see the notes after them.", "structure": {"origin_choice": 2, "cell": {"a": 3.565, "b": 3.864, "c": 14.853}, "sites": [["Ti", "2a", 0.25, 0.25, 0.0606], ["O", "2b", 0.25, 0.75, 0.0285], ["Br", "2b", 0.25, 0.75, 0.8113]], "relaxed_in": "BLYP", "starting_structure": "a measured one from the Crystallography Open Database", "before_relaxation": {"space_group": "Pmmn", "origin_choice": 2, "cell": {"a": 3.487, "b": 3.787, "c": 8.529}, "sites": [["Ti", "2a", 0.25, 0.25, 0.1108], ["O", "2b", 0.25, 0.75, 0.055], ["Br", "2b", 0.25, 0.75, 0.672]]}}, "values": {"volume_Å3_per_atom": 34.1, "density_g_per_cm3": 2.33, "formation_energy_eV_per_atom": -2.226, "band_gap_eV": 0.0, "magnetic_order": "antiferromagnetic", "net_spin_moment_μB_per_formula_unit": 0.0, "largest_atomic_spin_moment_μB": 0.63}, "measured": ["The calculation began from the structure of COD 1523160 (Zeitschrift für anorganische und allgemeine Chemie 387, 137, 1972)."], "notes_on_the_results": {"notes": ["Relaxed TiOBr: space group Pmmn, 6 atoms in the primitive cell, 34.10 Å³ per atom, 2.33 g/cm³", "Neighbours: Ti has 4 O (2 at 1.99 and 2 at 2.22 Å) and 2 Br at 2.61 Å [TiO₄Br₂ octahedron, uneven bonds, angles 82 to 107°]. O has 4 Ti (2 at 1.99 and 2 at 2.22 Å). Br has 2 Ti at 2.61 Å (86° apart). The shortest Ti–Ti distance is 3.19 Å.", "The strongest bonds, judged by their lengths, form layers.", "DFT ends in this structure from the starting structure.", "Formation energy: −2.226 eV per atom, from hcp Ti (space group P6_3/mmc), O₂ molecules and solid Br₂ (space group Cmce).", "Magnetism: antiferromagnetic, with no net moment. Spins are opposed in half of the Ti–Ti pairs at 3.19 Å and in all at 3.57 Å. The spins form (100) layers 1.8 Å apart, two up and two down. The pairs that O bridges at over 140° are Ti–O–Ti at 3.86 Å (152°), all parallel. The moments within atomic spheres, whose radii are about 0.4 of each atom's shortest bond and so grow with it, are Ti ±0.63 μB.", "This is the lowest state found from 15 collinear starts. On the structure relaxed from parallel spins, rougher runs with fewer k-points give the states these energies in meV per Ti, by the share of Ti–Ti pairs that are opposed: none at 3.18 Å, none at 3.88 Å and all at 13.03 Å, 0.0; parallel, 0; this order (half at 3.18 Å, none at 3.88 Å and half at 13.03 Å), +6.8; 1/4 at 3.18 Å, half at 3.88 Å and 3/4 at 13.03 Å, +9.1; half at 3.18 Å, all at 3.88 Å and half at 13.03 Å, +21. With each relaxed and with the full k-points, this state lies 4.5 meV per Ti below parallel spins. The order that is lowest in the list has no final run to set against this one, so the pattern of the opposed spins is in doubt. The list leaves out further states, from +9.3 up.", "This order strains the crystal by up to 0.2% and shifts atoms by up to 0.06 Å, which is averaged out in the structure above.", "Band gap (BLYP): none, so it is a metal. The density of states at the Fermi level, averaged over about 0.1 eV, is 0.69 per eV per atom."], "on_the_method": {"caveats": ["The order that is lowest in the list has no final run to set against this one, so the pattern of the opposed spins is in doubt.", "Its layers, chains or molecules are all but unbound in this functional, so its volume probably depends on where the relaxation stopped."]}}, "run_times": {"this_calculation": ["BLYP single point, 31 runs: from 4 s (6 atoms, 80 k-points, spin-polarised) to 12 s (6 atoms, 96 k-points, spin-polarised, cell with vacuum, light settings) on 4 vCPUs (AMD EPYC), summing to 3.6 min.", "BLYP single point, 2 runs (24 atoms, spin-polarised, cell with vacuum, light settings): 10 s (24 k-points) and 12 s (32 k-points) on 16 vCPUs.", "BLYP relaxation, 4 runs (6 atoms): from 6 s (100 k-points, spin-polarised, 2 steps) to 62 s (336 k-points, 28 steps) on 4 vCPUs (AMD EPYC), summing to 2.0 min.", "BLYP relaxation, 9 runs: from 14 s (12 atoms, 240 k-points, spin-polarised, cell with vacuum, 3 steps) to 36 s (12 atoms, 96 k-points, spin-polarised, cell with vacuum, 11 steps) on 16 vCPUs, summing to 3.8 min.", "BLYP single point with band energies (12 atoms, 240 k-points, bands at 179 k-points, spin-polarised, cell with vacuum): 41 s on 16 vCPUs (Intel Xeon).", "Together these used 1.7 vCPU-hours."]}}